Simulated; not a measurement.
{"formula": "K2LiInAs2", "space_group": "Cmce", "property": "point defect", "of": {"defect": "Li vacancy"}, "method": {"name": "r²SCAN+rVV10 supercell at one k-point, searched from several starting structures in PBEsol, corrected for its size, and set against HSE06's band edges", "program": "VASP 6.6.1, with our DFT code for the band edges and the permittivity, and pydefect 0.10.1 for the correction"}, "notes": ["Charges from +1 to −1 were calculated, in a supercell of 48 atoms whose images lie 11.9 Å apart. There, at one mean-value k-point, away from Γ, VASP relaxed six defect structures with PBEsol, and then, with r²SCAN+rVV10, the best at each charge that the defect held. A relaxation stops, often at its first step in the second functional, once it is predicted to gain under 4 meV more in the first or 8 meV in the second, and that gain is counted. One that runs out of steps may have up to 50 meV left. The size correction (after Kumagai and Oba) uses a static permittivity of 9.0 to 14.0 by axis.", "The remaining notes are on the crystal's structure and ground state.", "The gap in r²SCAN+rVV10 is typically 20 to 30% too narrow, by our tests."], "structure": {"cell": {"a": 12.818, "b": 15.461, "c": 6.367}, "sites": [["K", "8e", 0.25, 0.1766, 0.25], ["K", "8f", 0, 0.1741, 0.7263], ["Li", "8d", 0.3805, 0, 0], ["In", "8d", 0.1319, 0, 0], ["As", "8e", 0.25, 0.3987, 0.25], ["As", "8f", 0, 0.0984, 0.2312]], "relaxed_in": "r²SCAN+rVV10", "starting_structure": "a measured one from the Crystallography Open Database"}, "values": {"host_band_gap_eV": 1.42, "stable_charges": [0, -1], "transition_levels": [{"charges": "0/-1", "above_valence_band_eV": 0.07, "below_conduction_band_eV": 1.35, "kind": "shallow acceptor"}], "formation_energy_with_fermi_level_at_valence_band_top_eV": {"0": 1.07, "-1": 1.14}, "formation_energy_with_fermi_level_in_mid_gap_eV": 0.43, "growth_for_these_energies": {"favours_the_defect": "most", "chemical_potentials_from_elements_at_0_K_eV": {"Li": -1.39}, "in_equilibrium_with": ["solid K₃In₂As₃ from the Materials Project", "solid KAs from the Materials Project"]}, "opposite_growth": {"chemical_potentials_from_elements_at_0_K_eV": {"Li": -0.56}, "in_equilibrium_with": ["solid Li₃As from the Materials Project", "solid KIn₂ from Alexandria", "solid KLi₂As from the Materials Project"], "adds_to_formation_energy_eV": 0.83}}, "ground_state": {"method": "r²SCAN+rVV10", "program": "our DFT code", "energy_above_hull_meV_per_atom": 0, "magnetic_order": "none"}, "notes_on_the_results": {"notes": ["Aligned by the mean electrostatic potential, HSE06's valence-band top lies 0.18 eV below r²SCAN+rVV10's, and its conduction-band bottom 0.08 eV above r²SCAN+rVV10's, whose gap is 1.15 eV with the supercell's settings. Unless it is said below, a deep level stays put while those edges move, so its depth changes by that edge's shift.", "The level (0/−1) is shallow: no deeper state of its hole was found by a search that began in PBEsol, and a hydrogen-like model with a calculated band mass of 0.65 free-electron masses binds it by roughly 0.066 eV.", "At a charge of −1, its 4 nearest As (at first 2.75 to 2.79 Å away) move about 0.1 Å outwards, its nearest Li (at first 3.06 Å away) moves about 0.1 Å inwards, and its 3 nearest In (at first 3.19 Å away) move about 0.05 Å inwards.", "With the Fermi level less than 0.28 eV below the conduction-band bottom its energy is below zero, so it would form until it had pushed the Fermi level back."], "on_the_method": {"known_error": "This sort of defect wasn't checked systematically, but donors' levels deeper than 0.1 eV were 0.4 eV from measured ones on average, and anion vacancies' 0.6 eV; formation energies were 0.5 eV off for Schottky and Frenkel pairs, nearly all in halides, and a like calculation of neutral oxygen vacancies was 0.8 eV off."}}, "run_times": {"this_property": ["Our DFT code, r²SCAN single point (24 atoms, 16 k-points): 22 s on 4 vCPUs (AMD EPYC).", "Our DFT code, r²SCAN single point (24 atoms, 72 k-points): 12 s on 16 vCPUs (AMD EPYC).", "Our DFT code, r²SCAN single point with band energies (24 atoms, 16 k-points, bands at 31 k-points): 12 s on 16 vCPUs (AMD EPYC).", "Our DFT code, r²SCAN single point with band energies, 3 runs (24 atoms, 16 k-points): from 27 s (bands at 9 k-points) to 31 s (bands at 5 k-points) on 4 vCPUs (AMD EPYC), summing to 86 s.", "Our DFT code, HSE06 single point with band energies (24 atoms, 45 k-points, bands at 1 k-point): 5.1 min on 32 vCPUs (AMD EPYC).", "Our DFT code, r²SCAN single point with band energies (24 atoms, 45 k-points, bands at 4 k-points): 12 s on 16 vCPUs (AMD EPYC).", "Our DFT code, r²SCAN DFPT Γ-point phonons, permittivity and Born charges with their ground state (24 atoms, 45 k-points, further k-points of its own for the field's response): 2.9 min on 16 vCPUs (AMD EPYC).", "pydefect, finite-size charge corrections, 5 runs: 2 to 3 s each on 4 vCPUs (Intel Xeon), summing to 11 s.", "Its runs, timed or not, include those on the perfect crystal, and any on an element, but not those behind its hull of competing phases."]}}